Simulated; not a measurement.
{"fragment": "SiH2CH3", "formula": "SiCH5", "covered_by": "Cl*, 11 in the cell, or 9.5 a nm²", "face": "NiSi₂(111)", "about": "Part of a network of reactions for the thermal atomic layer deposition of NiSi2 on itself. The slab was cut from the crystal at rev-vdW-DF2's lattice (a = 5.437 Å), and is 10.9 Å thick, with its lowest 50% of atoms held and Si outermost. In rev-vdW-DF2 it had the lowest surface energy of 18 endings of 9 low-index faces that aren't polar, each in its smallest cell, at chemical potentials midway between those of the film's equilibria with its two neighbouring solids. In rev-vdW-DF2's tests of this slab with Cl, CO and an adatom, a finer k-mesh than the energies' moved an energy of adsorption by up to 0.02 eV (2.5%), a wider cell (where the site was the same) by 0.009 eV (1.1%), and more held layers by 0.01 eV (1.2%), where the percentages are of those energies' mean size.", "method": "Plane-wave PAW DFT in our DFT code. rev-vdW-DF2 made the structures and vibrations, from starts that learned potentials proposed, and r²SCAN+rVV10, optB88-vdW and RPBE are single points on those structures. optB88-vdW is close kin to rev-vdW-DF2, so their agreement shows little. RPBE has no dispersion, so it binds large fragments too weakly, to the slab and to each other. A star marks what is adsorbed. Energies are electronic, with no zero-point energy unless they say so. PET-MAD ran with D3 dispersion. The slab is Ni36Si72, with its lowest 54 atoms held, in a cell of 1.15 nm² by 30 Å, with a dipole correction. Its k-mesh is 2×2 shifted for structures and 3×3 shifted for energies, which are extrapolated from a Gaussian smearing of 0.2 eV. Each energy had a search for lower electronic states. rev-vdW-DF2's also tested for a magnet, and the other methods have spin only where it found one. In a bond or a structure the slab's atoms are marked (s) and the layer's (l), and z is from the slab's highest atom under the layer alone. Atoms count as bonded within 1.22 times the sum of their covalent radii plus 0.1 Å, and hollows of different stacking aren't told apart. Wavenumbers are with the slab held still, so by the reduced mass the stretch of a bond to one of its atoms is too low, by up to about half where that atom is much the lighter. The layer is held still too, so the stretch of a heavy atom's bond to one of its light atoms can be several times too low. The layer's copies are spectators, and whatever the equation names is added to them. Every structure has that same count, which stay whole on the slab but are arranged anew, and its energy is taken against the layer alone, as its own search arranged it, which needn't be the lowest way. What is added can squeeze the spectators into the rest of a small cell, which can cost more than on a wide face at this coverage. Only a metal atom that is added, bare or in a complex, may bond to spectators, and not if one of its ligands is their like. Any other bond to one counts as another species, and so as another step. Whether such a layer would form, or last at a process's temperature, isn't tested here.", "the_layer_alone_in_rev-vdW-DF2": {"copies_by_their_bonds": {"Cl to 1 Si": 9, "Cl to 1 Ni and 1 Si": 2}, "it_rebuilds_the_face": "It moves atoms of the slab by up to about 1.1 Å."}, "known_errors": ["Against 9 binding energies of H, O and small molecules on Ru, Rh and Ir, derived from measurements, the mean absolute error was 0.33 eV (29% of the mean size) in rev-vdW-DF2, 0.49 (43%) in r²SCAN+rVV10, 0.33 (29%) in optB88-vdW and 0.29 (25%) in RPBE. In rev-vdW-DF2, all of them were too strong. RPBE's error is mostly that of NH₃ and two alkanes, which it binds too weakly or not at all. In rev-vdW-DF2, 7 differences between them of over 0.2 eV (0.61 on average) were 25% off, and 100% had the right sign. So rev-vdW-DF2 missed our pass mark (0.2 eV and 25%, with differences under 50% off and 85% right in sign). Trends between faces are barely tested. No measured case had a halogen, a precursor or a large ligand, or was on Mo or a compound.", "That check is of clean faces. Among spectators only two values were checked, water's binding among O on Ru and CO's barrier to burning among O on Rh (with 0.44 of a layer, against the measured 0.5), and the mean absolute error was 0.18 eV (20% of the mean size) in rev-vdW-DF2, 0.33 (37%) in r²SCAN+rVV10, 0.18 (21%) in optB88-vdW and 0.27 (30%) in RPBE. These are too few for a pass.", "A lower arrangement may exist. A fragment that is no step's reactant has seldom had such a start.", "Of 161 random states and tops on covered faces, a search twice as long from another seed found one lower by over 0.1 eV for 29 (18%), by 1.12 eV at most, and only a higher one for 25. It found one for 1 of the 2 that had none.", "In 14 random cases with no spin in the narrower cells, VASP's r²SCAN+rVV10 gave the saddles' heights over their two ends within 0.008 eV of this program's on average (1.0% of their mean size), and 0.04 eV at worst."], "search": "The learned potential PET-MAD relaxed 121 starts, and then 64 changes to the lowest. Some were set aside, as a spectator rose out of contact with the slab (27 starts); it bonded to a spectator (5 starts); one of the slab's atoms left its site (1 start). Another learned potential relaxed the lowest again. DFT relaxed 3 of the proposed structures.", "reaction": "CH4(g) + SiH4(g) → SiH2CH3* + 1.5 H2(g)", "its_energy_eV": {"covered": {"rev-vdW-DF2": 0.74, "r²SCAN+rVV10": 0.8, "optB88-vdW": 0.69, "RPBE": 2.06, "range": "1.37 eV, 128% of their mean size (0.11 eV without RPBE)", "signs": "agree"}, "clean": {"rev-vdW-DF2": -0.49, "r²SCAN+rVV10": -0.58, "optB88-vdW": -0.53, "RPBE": 0.07}}, "rise_from_the_clean_face_eV": {"rev-vdW-DF2": 1.23, "r²SCAN+rVV10": 1.38, "optB88-vdW": 1.21, "RPBE": 1.99, "range": "0.78 eV, 54% of their mean size (0.17 eV without RPBE)", "signs": "agree"}, "in_rev-vdW-DF2": {"bonded": "Si to 1 Si", "bonded_on_the_clean_face": "Si to 1 Si", "bonds_to_the_slab_Å": {"Si5–Si(s)": [2.43]}, "own_bonds_Å": {"C1–H2": 1.1, "C1–H3": 1.1, "C1–H4": 1.1, "C1–Si5": 1.87, "Si5–H6": 1.49, "Si5–H7": 1.48}, "bader_charge_e": 0.29, "bader_charges_e": {"C1": -0.72, "H2": 0.04, "H3": 0.02, "H4": 0.03, "Si5": 2.19, "H6": -0.63, "H7": -0.64}, "work_function_eV": {"the_layer_alone": 5.68, "with_it": 5.3}, "wavenumbers_cm-1": "100 129 141 188 233 238 410 615 650 694 827 876 891 1233 1398 1411 2195 2241 2941 3028 3070", "to_the_nearest_spectators_Å": ["H7–Cl(l) 2.61", "H7–Cl(l) 2.73", "H6–Cl(l) 2.74"], "structure_Å": "C1 0.00 0.00 3.10; H2 0.82 0.72 3.08; H3 -0.52 0.10 4.07; H4 0.40 -1.02 3.04; Si5 -1.32 0.40 1.84; H6 -2.49 -0.49 2.06; H7 -1.71 1.82 2.05; Si(s) -1.17 0.28 -0.59; Cl(l) -1.80 4.00 0.62; Cl(l) -4.27 2.77 1.97; Cl(l) -5.12 -0.25 1.32"}, "notes_on_the_results": {"doubts": ["SiH2CH3*, with the layer, moves an atom of the slab by about 1.1 Å, so it doesn't simply lie on the face as that was cut."]}, "run_times": ["a search for a fragment's layers with the learned potential PET-MAD (126 atoms): 3,204 s on 16 vCPUs (AMD EPYC).", "anneals by molecular dynamics, and relaxations with a learned potential, and not DFT (119 atoms): 71 s on one shared H100.", "relaxations with a learned potential, and not DFT, 2 runs (119 to 126 atoms): 1 s each on one shared H100.", "rev-vdW-DF2 relaxation of a slab in our DFT code, 8 runs (119 to 126 atoms): 93 to 326 s each on 16 vCPUs (AMD EPYC, Intel Xeon).", "rev-vdW-DF2 single point on a slab in our DFT code, with a search for lower electronic states, 4 runs (119 to 126 atoms): 76 to 526 s each on 16 vCPUs (AMD EPYC, Intel Xeon).", "a search for a fragment's poses with the learned potential PET-MAD (115 atoms): 295 s on 16 vCPUs (AMD EPYC).", "a search for a fragment's poses among spectators with the learned potential PET-MAD (126 atoms): 917 s on 16 vCPUs (AMD EPYC).", "r²SCAN+rVV10 single point on a slab in our DFT code, with a search for lower electronic states, 2 runs (119 to 126 atoms): 235 to 258 s each on 16 vCPUs (AMD EPYC).", "optB88-vdW single point on a slab in our DFT code, with a search for lower electronic states, 2 runs (119 to 126 atoms): 74 to 88 s each on 16 vCPUs (AMD EPYC).", "RPBE single point on a slab in our DFT code, with a search for lower electronic states, 2 runs (119 to 126 atoms): 58 to 67 s each on 16 vCPUs (AMD EPYC).", "rev-vdW-DF2 force constants of an adsorbate by finite differences in our DFT code, 2 runs (126 atoms): 302 to 962 s each on 16 vCPUs (AMD EPYC, Intel Xeon)."]}